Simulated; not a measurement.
{"property": "hyperfine couplings of a paramagnetic defect, as ESR and ENDOR would see them", "host": "wurtzite GaN", "formula": "GaN", "defect": "Sb on a site of N", "symbol": "Sb_N", "charge": 2, "spin_S": "1", "method": "Every coupling is calculated by DFT, and not measured, in the plane-wave PAW program VASP 6.6.1 (a patched build), with the tensors as in Szász, Hornos, Marsman and Gali (Phys. Rev. B 88, 075202). Each is under its method's name: the screened hybrid HSE06; DD-PBE0, an unscreened hybrid with a share of 1/ε∞ = 0.184 of exact exchange (with ε∞ from r²SCAN in our DFT code); the meta-GGA r²SCAN; or the GGA PBEsol. With less exact exchange a trapped carrier tends to spread further. The cell has 156 sites, on r²SCAN's lattice from our DFT code, with the Γ point alone, a cutoff of 405 eV and the PAW files Ga_d_GW, N and Sb_d_GW. The starting structure and the spin came from an earlier search over sites, shapes and spins, in r²SCAN and HSE06 in our DFT code. HSE06 relaxed it at that spin, aiming at forces under 0.05 eV/Å. Each method was then made self-consistent at that one structure and spin, from HSE06's orbitals. To show the one k-point's error, which is probably smaller in the hybrids, PBEsol was also run on a 2×2×2 Monkhorst–Pack mesh. The contact term includes VASP's perturbative term for the core's polarisation at N, which VASP finds with a GGA's potential in every method. It leaves out the frozen core's polarisation at Ga and Sb. No zero-field splitting is given, since this method can't give one for spins on heavier atoms or on separate anions. The calculation is scalar-relativistic, with no spin–orbit coupling, and so has no g shift and no orbital term. It has no vibrations either. Nuclear spins, moments and abundances are from EasySpin's table, after Stone (IAEA INDC(NDS)-0658 and 0650).", "lab_check": "For nuclei other than transition-metal guests' own, the method passed its check against 73 measured couplings of 45 centres: HSE06's median error in a coupling's size was 7%, with 65 within 30%. DD-PBE0's was 7%, r²SCAN's 10% and PBEsol's 19%. HSE06's median error in 16 measured quadrupole couplings' sizes was 8%, and 58 of 71 centres had the point group of their source's model. Signs weren't checked, and many of the measured values were read from abstracts or from others' tables. Another 8 measured centres have no finished calculation.", "known_error": "In tests in HSE06 on a few centres, the largest coupling of the atom with the most spin changed by up to 7% in a cell twice as large (5 centres, in SiC, AlN, Si₃N₄ and HfO₂), by up to 3% with a higher cutoff and finer grids (9 centres), and by under 1% when relaxed further (10). In the first two of those tests, weaker couplings changed by up to 11% and 6%. All of those were at the Γ point. For five more centres in smaller cells of InGaZnO₄, In₂O₃ and ZnO, three of them at a mean-value point, the higher cutoff and finer grids changed none by over 4%. In narrower gaps the spin reaches further, and the errors are larger: for Se⁺ in Si, in PBEsol, 512 sites on a mesh changed the nearest Si's coupling by about 20%, and a weaker one by over a factor of two. Each PAW file was tested on a few small radicals or free ions, against all-electron X2C in PySCF in the same functional, with the coupling's operator by our own code. Each isotope below has VASP's error in a for the worst test with s-like spin, and for the worst with pure p or d spin, whose a comes from polarisation alone, where there was such a test. Those errors are percentages of the all-electron HSE06 value, and a positive one lies on the side away from zero. With p or d spin, much of r²SCAN's and PBEsol's difference from HSE06 in a is this error in the core's treatment, so b and the atoms' spins compare the functionals more fairly. The field gradients weren't tested in that way. Quadrupole couplings of B, Zn, Ga, Ge and In may be somewhat off. Searching 47 defects again, with three times the random moves, found a state that was over 0.1 eV lower at 5 of their 154 stable charges (3%), all in oxides.", "definitions": "Couplings are for H = S·A·I, with the state's whole spin S, and include the sign of the isotope's magnetic moment. The isotropic part a is the contact term. The axial part b is half of the dipolar principal value of largest size, so an axial tensor has a + 2b along its axis and a − b across it. At g = 2, 28.0 MHz splits a line by 1 mT. Vzz is the electric field gradient's principal value of largest size, and η is |Vxx − Vyy|/|Vzz|. In the methods other than HSE06, b and Vzz are from the principal values whose axes lie nearest to HSE06's. An atom's spin is the net spin, in electrons, of all the space that is nearer to it than to any other atom, so a vacancy's is shared among its neighbours. The parts by angular momentum are those within its PAW sphere, which misses much of a diffuse orbital and can take in some of a neighbour's. Places are in Å from the defect's middle. They and the axes are in the Cartesian frame of the primitive cell below. A small v is a vacancy.", "notes": ["Another state, with S = 0, was relaxed too, and in HSE06 lies 0.09 eV above this one, which is too close to tell which is the ground state."], "structure_in_HSE06": {"in_words": "One Sb lies on a 4-fold site of N, with 4 Ga at 2.44 to 2.55 Å.", "atoms_as_element_x_y_z_spin": ["Sb 0.00 0.00 0.00 0.83", "Ga 0.02 -2.26 0.91 0.02", "Ga -1.95 1.19 0.94 0.07", "Ga 1.99 1.18 0.96 0.10", "Ga 0.00 -0.01 -2.55 0.07"]}, "spin_on_all_atoms_by_element": {"HSE06": {"Ga": 0.31, "N": 0.87, "Sb": 0.83}, "DD-PBE0": {"Ga": 0.31, "N": 0.89, "Sb": 0.8}, "r²SCAN": {"Ga": 0.28, "N": 0.95, "Sb": 0.77}, "PBEsol": {"Ga": 0.33, "N": 0.97, "Sb": 0.7}, "PBEsol on the mesh": {"Ga": 0.34, "N": 0.95, "Sb": 0.71}}, "isotopes": {"¹²¹Sb": {"I": "5/2", "γ/2π_MHz/T": 10.255, "Q_barn": -0.543, "natural_abundance_percent": 57.21, "tests_on_radicals": {"with s-like spin": {"all_electron_a_in_HSE06_MHz": 2781, "VASP's_error_percent": {"HSE06": 3, "r²SCAN": -2, "PBEsol": 7}}, "with pure p spin": {"all_electron_a_in_HSE06_MHz": -213, "VASP's_error_percent": {"HSE06": 0, "r²SCAN": 128, "PBEsol": -37}}, "VASP's_error_in_b_in_HSE06_percent": 0}}, "⁶⁹Ga": {"I": "3/2", "γ/2π_MHz/T": 10.248, "Q_barn": 0.171, "natural_abundance_percent": 60.108, "tests_on_radicals": {"with s-like spin": {"all_electron_a_in_HSE06_MHz": 1783, "VASP's_error_percent": {"HSE06": -1, "r²SCAN": -3, "PBEsol": 0}}, "with pure p spin": {"all_electron_a_in_HSE06_MHz": -310, "VASP's_error_percent": {"HSE06": 22, "r²SCAN": 31, "PBEsol": 5}}, "VASP's_error_in_b_in_HSE06_percent": -2}}, "¹⁴N": {"I": "1", "γ/2π_MHz/T": 3.078, "Q_barn": 0.02044, "natural_abundance_percent": 99.632, "tests_on_radicals": {"with s-like spin": {"all_electron_a_in_HSE06_MHz": 127, "VASP's_error_percent": {"HSE06": 2, "r²SCAN": 13, "PBEsol": 5}}, "with pure p spin": {"all_electron_a_in_HSE06_MHz": 26.2, "VASP's_error_percent": {"HSE06": 6, "r²SCAN": 67, "PBEsol": 22}}, "VASP's_error_in_b_in_HSE06_percent": 3}}}, "about_the_shells": "No symmetry was imposed on the runs. The approximate point group has those of the crystal's operations that keep the nearby atoms within 0.07 Å (0.2 Å in a flexible network, if its bonds match), and the main spins and their couplings within 15%, in HSE06 or on a mesh if one was run. Spins and tensors are averaged over it, since the supercell and its k-point often have less symmetry than the defect. Where they split like nuclei by more than that, the group found is too low. A shell is the nuclei of one element that lie about as far from the defect's middle and whose principal values match within about 5% of the largest, by symmetry or by chance. Its values are their mean, and its place, neighbours and axis are those of one of them. Only the defect's own atoms, those with the most spin and the most strongly coupled are given, and none that lies nearly as close to the defect's image in the next cell. The values are for one frozen structure, whose spin can be gathered on fewer atoms than ESR finds. A real centre that hops or tunnels between like distortions shows their average, and one on another of the host's sites may differ.", "approximate_point_group": "C1", "shells": [{"nucleus": "¹²¹Sb", "count": 1, "role": "the defect's own and the one with the most spin in HSE06", "place_Å": "0.00 0.00 0.00", "neighbours": "4 Ga at 2.44 to 2.55 Å", "spin_on_each_atom": {"HSE06": 0.827, "DD-PBE0": 0.801, "r²SCAN": 0.774, "PBEsol": 0.698, "PBEsol on the mesh": 0.71}, "spin_in_its_sphere_in_HSE06": {"s": 0.009, "p": 0.611, "d": 0.003, "f": 0.001}, "isotropic_a_MHz": {"HSE06": -94.5, "DD-PBE0": -87.4}, "axial_b_MHz": {"HSE06": -212, "DD-PBE0": -206, "r²SCAN": -198, "PBEsol": -179, "PBEsol on the mesh": -182}, "principal_values_in_HSE06_MHz": [-519, 129, 107], "axis_of_b_in_HSE06": "-0.23 0.97 -0.02", "quadrupole_coupling_eQVzz/h_MHz": {"HSE06": 742, "DD-PBE0": 720, "r²SCAN": 670, "PBEsol": 619, "PBEsol on the mesh": 627}, "η_in_HSE06": 0.04}, {"nucleus": "⁶⁹Ga", "count": 1, "place_Å": "0.00 -0.01 -2.55", "from_the_nearest_atom_with_the_most_spin_Å": 2.55, "neighbours": "3 N at 1.91 Å and 1 Sb at 2.55 Å", "spin_on_each_atom": {"HSE06": 0.071, "DD-PBE0": 0.071, "r²SCAN": 0.065, "PBEsol": 0.07, "PBEsol on the mesh": 0.071}, "spin_in_its_sphere_in_HSE06": {"s": -0.009, "p": 0.022, "d": 0.025}, "isotropic_a_MHz": {"HSE06": -89.9, "DD-PBE0": -81.2, "r²SCAN": -86.4, "PBEsol": -42.9, "PBEsol on the mesh": -44.1}, "axial_b_MHz": {"HSE06": 13.1, "DD-PBE0": 12.9, "r²SCAN": 12.5, "PBEsol": 11.9, "PBEsol on the mesh": 12.0}, "principal_values_in_HSE06_MHz": [-103, -103, -63.8], "axis_of_b_in_HSE06": "-0.01 0.00 1.00", "quadrupole_coupling_eQVzz/h_MHz": {"HSE06": 59.3, "DD-PBE0": 58.1, "r²SCAN": 55.7, "PBEsol": 53.4, "PBEsol on the mesh": 54.0}, "η_in_HSE06": 0.04}, {"nucleus": "⁶⁹Ga", "count": 1, "place_Å": "1.99 1.18 0.96", "from_the_nearest_atom_with_the_most_spin_Å": 2.51, "neighbours": "3 N at 1.89 to 1.90 Å and 1 Sb at 2.51 Å", "spin_on_each_atom": {"HSE06": 0.105, "DD-PBE0": 0.103, "r²SCAN": 0.095, "PBEsol": 0.094, "PBEsol on the mesh": 0.095}, "spin_in_its_sphere_in_HSE06": {"s": -0.005, "p": 0.045, "d": 0.022}, "isotropic_a_MHz": {"HSE06": -60.1, "DD-PBE0": -55.1, "r²SCAN": -59.3, "PBEsol": -26.3, "PBEsol on the mesh": -28.3}, "axial_b_MHz": {"HSE06": 19.2, "DD-PBE0": 18.9, "r²SCAN": 18.1, "PBEsol": 16.7, "PBEsol on the mesh": 17.0}, "principal_values_in_HSE06_MHz": [-79.3, -79.3, -21.6], "axis_of_b_in_HSE06": "0.82 0.45 0.35", "quadrupole_coupling_eQVzz/h_MHz": {"HSE06": 61.5, "DD-PBE0": 60.0, "r²SCAN": 56.5, "PBEsol": 53.8, "PBEsol on the mesh": 54.4}, "η_in_HSE06": 0.11}, {"nucleus": "⁶⁹Ga", "count": 1, "place_Å": "-1.95 1.19 0.94", "from_the_nearest_atom_with_the_most_spin_Å": 2.47, "neighbours": "3 N at 1.89 to 1.92 Å and 1 Sb at 2.47 Å", "spin_on_each_atom": {"HSE06": 0.068, "DD-PBE0": 0.067, "r²SCAN": 0.059, "PBEsol": 0.062, "PBEsol on the mesh": 0.064}, "spin_in_its_sphere_in_HSE06": {"s": -0.004, "p": 0.027, "d": 0.015}, "isotropic_a_MHz": {"HSE06": -43.9, "DD-PBE0": -40.9, "r²SCAN": -43.4, "PBEsol": -23.4, "PBEsol on the mesh": -24.1}, "axial_b_MHz": {"HSE06": 12.4, "DD-PBE0": 12.1, "r²SCAN": 11.2, "PBEsol": 10.4, "PBEsol on the mesh": 11.0}, "principal_values_in_HSE06_MHz": [-56.4, -56.2, -19.1], "axis_of_b_in_HSE06": "0.83 -0.44 -0.35", "quadrupole_coupling_eQVzz/h_MHz": {"HSE06": 46.4, "DD-PBE0": 45.0, "r²SCAN": 41.6, "PBEsol": 39.7, "PBEsol on the mesh": 40.7}, "η_in_HSE06": 0.24}, {"nucleus": "⁶⁹Ga", "count": 1, "place_Å": "0.02 -2.26 0.91", "from_the_nearest_atom_with_the_most_spin_Å": 2.44, "neighbours": "3 N at 1.91 to 1.92 Å and 1 Sb at 2.44 Å", "spin_on_each_atom": {"HSE06": 0.019, "DD-PBE0": 0.021, "r²SCAN": 0.017, "PBEsol": 0.025, "PBEsol on the mesh": 0.025}, "spin_in_its_sphere_in_HSE06": {"s": -0.004, "d": 0.008}, "isotropic_a_MHz": {"HSE06": -39.0, "DD-PBE0": -36.8, "r²SCAN": -38.4, "PBEsol": -26.9, "PBEsol on the mesh": -26.7}, "axial_b_MHz": {"HSE06": 2.08, "DD-PBE0": 2.23, "r²SCAN": 1.82, "PBEsol": 2.45, "PBEsol on the mesh": 2.48}, "principal_values_in_HSE06_MHz": [-41.2, -41.0, -34.9], "axis_of_b_in_HSE06": "-0.02 0.98 -0.21", "quadrupole_coupling_eQVzz/h_MHz": {"HSE06": 27.0, "DD-PBE0": 26.2, "r²SCAN": 23.9, "PBEsol": 23.4, "PBEsol on the mesh": 24.0}, "η_in_HSE06": 0.29}, {"nucleus": "¹⁴N", "count": 1, "place_Å": "1.65 0.95 -2.52", "from_the_nearest_atom_with_the_most_spin_Å": 3.16, "neighbours": "4 Ga at 1.91 to 1.98 Å", "spin_on_each_atom": {"HSE06": 0.106, "DD-PBE0": 0.105, "r²SCAN": 0.107, "PBEsol": 0.102, "PBEsol on the mesh": 0.104}, "spin_in_its_sphere_in_HSE06": {"s": 0.006, "p": 0.073}, "isotropic_a_MHz": {"HSE06": 6.44, "DD-PBE0": 6.05, "r²SCAN": 7.62, "PBEsol": 5.08, "PBEsol on the mesh": 5.36}, "core's_part_of_a_in_HSE06_MHz": -2.7, "axial_b_MHz": {"HSE06": 2.78, "DD-PBE0": 2.76, "r²SCAN": 2.84, "PBEsol": 2.54, "PBEsol on the mesh": 2.59}, "principal_values_in_HSE06_MHz": [12.0, 3.67, 3.65], "axis_of_b_in_HSE06": "-0.57 -0.35 0.74", "quadrupole_coupling_eQVzz/h_MHz": {"HSE06": 0.68, "DD-PBE0": 0.68, "r²SCAN": 0.68, "PBEsol": 0.66, "PBEsol on the mesh": 0.66}, "η_in_HSE06": 0.56}, {"nucleus": "¹⁴N", "count": 2, "place_Å": "3.25 0.00 0.15", "from_the_nearest_atom_with_the_most_spin_Å": 3.25, "neighbours": "4 Ga at 1.90 to 1.98 Å", "spin_on_each_atom": {"HSE06": 0.096, "DD-PBE0": 0.096, "r²SCAN": 0.097, "PBEsol": 0.092, "PBEsol on the mesh": 0.093}, "spin_in_its_sphere_in_HSE06": {"s": 0.005, "p": 0.067}, "isotropic_a_MHz": {"HSE06": 5.63, "DD-PBE0": 5.25, "r²SCAN": 6.61, "PBEsol": 4.31, "PBEsol on the mesh": 4.44}, "core's_part_of_a_in_HSE06_MHz": -2.47, "axial_b_MHz": {"HSE06": 2.53, "DD-PBE0": 2.52, "r²SCAN": 2.58, "PBEsol": 2.33, "PBEsol on the mesh": 2.36}, "principal_values_in_HSE06_MHz": [10.7, 3.11, 3.08], "axis_of_b_in_HSE06": "1.00 0.00 -0.01", "quadrupole_coupling_eQVzz/h_MHz": {"HSE06": 0.54, "DD-PBE0": 0.53, "r²SCAN": 0.54, "PBEsol": 0.52, "PBEsol on the mesh": 0.51}, "η_in_HSE06": 0.7}, {"nucleus": "¹⁴N", "count": 1, "place_Å": "-1.65 0.96 -2.53", "from_the_nearest_atom_with_the_most_spin_Å": 3.17, "neighbours": "4 Ga at 1.91 to 1.98 Å", "spin_on_each_atom": {"HSE06": 0.093, "DD-PBE0": 0.093, "r²SCAN": 0.096, "PBEsol": 0.093, "PBEsol on the mesh": 0.092}, "spin_in_its_sphere_in_HSE06": {"s": 0.005, "p": 0.064}, "isotropic_a_MHz": {"HSE06": 5.8, "DD-PBE0": 5.47, "r²SCAN": 6.9, "PBEsol": 4.68, "PBEsol on the mesh": 4.72}, "core's_part_of_a_in_HSE06_MHz": -2.38, "axial_b_MHz": {"HSE06": 2.47, "DD-PBE0": 2.47, "r²SCAN": 2.57, "PBEsol": 2.34, "PBEsol on the mesh": 2.32}, "principal_values_in_HSE06_MHz": [10.7, 3.35, 3.31], "axis_of_b_in_HSE06": "0.56 -0.34 0.76", "quadrupole_coupling_eQVzz/h_MHz": {"HSE06": 0.72, "DD-PBE0": 0.72, "r²SCAN": 0.71, "PBEsol": 0.69, "PBEsol on the mesh": 0.69}, "η_in_HSE06": 0.31}], "agreement_between_methods": {"about": "Each is against HSE06. The overlap is 1 − Σ|s − s′|/Σ(|s| + |s′|) over all atoms, and is 1 where their spins are the same. The counts and the mean are over the shells above that have a principal value of 5 MHz or more in HSE06, and the mean is of the changes' sizes, in the principal value whose axis lies nearest to that of HSE06's largest.", "DD-PBE0": {"overlap_of_the_atoms'_spins": 0.99, "shells_with_the_same_sign_of_a": "8 of 8", "same_strongest_shell": true, "mean_change_in_the_largest_principal_value_percent": 5}, "r²SCAN": {"overlap_of_the_atoms'_spins": 0.96, "shells_with_the_same_sign_of_a": "8 of 8", "same_strongest_shell": true, "mean_change_in_the_largest_principal_value_percent": 7}, "PBEsol": {"overlap_of_the_atoms'_spins": 0.92, "shells_with_the_same_sign_of_a": "7 of 8", "same_strongest_shell": true, "mean_change_in_the_largest_principal_value_percent": 30}}, "host_crystal": {"space_group": "P6_3mc", "primitive_cell_Å": ["3.1839 0.0000 0.0000", "-1.5920 2.7574 0.0000", "0.0000 0.0000 5.1846"], "supercell_matrix": [[3, -1, 1], [-2, -3, 2], [1, -2, -2]], "nearest_image_Å": 12.6}, "run_times": ["a rough start in PBEsol or PBEsol+U, an HSE06 relaxation, and the couplings in HSE06 and then in the three other methods, and in PBEsol on a mesh, in VASP (156 atoms): 9,589 s on 32 vCPUs (AMD EPYC).", "a rough start in PBEsol or PBEsol+U and an HSE06 relaxation of the other state, in VASP (156 atoms): 3,953 s on 32 vCPUs (Intel Xeon)."]}